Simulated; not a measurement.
{"defect": "In in place of As (an antisite)", "place": "5.0 Å into the InAs from interface 2, the lower cation-terminated (001) face of InAs under HfO₂", "stack": "HfO₂ on In-terminated InAs(001)", "series": ["In on the As site of InAs in a stack of HfO₂ on In-terminated InAs(001), by its depth at interface 2, the lower cation-terminated (001) face of InAs under HfO₂"], "model": "The clean cell has 227 atoms and is 12.2 × 12.2 Å in the plane. It repeats 16 Å of InAs and 12 Å of amorphous HfO₂, with no vacuum. The cell is a periodic stack of 16 Å of InAs(001), at its own r²SCAN lattice in the plane, and 12 Å of amorphous HfO₂, of about 9.9 g/cm³. The channel's two faces have 35 In–O and 2 In–H bonds. The film has just enough oxygen to close every shell. The learned potentials NEP89 and PET-MAD melted the film and cooled it over about 160 ps, with restraints that kept the faces' chosen bonds, the layers and a small dipole, and kept it from crystallising. It was chosen from several such quenches for a clean gap and a weak field in the channel, in r²SCAN. r²SCAN made and undid 24 defects in it, to let it settle, and relaxed its atoms and its period. A real interface has many local structures, and this is only one model.", "method": "Plane-wave PAW DFT in our DFT code, with waves that fade out about a cutoff of 510 eV and end at 561, the one k-point (¼, ¼, ¼) and 0.01 eV of Gaussian smearing. The meta-GGA r²SCAN and the screened hybrid HSE06 each relaxed all the atoms, at a fixed lattice. The learned potential PET-MAD, which knows no charge, relaxed 46 starts near this site and proposed 10 forms. Rough neutral single points, and then the relaxed states' orbitals, suggested which charges could be stable with the Fermi level between about -0.3 and 1.1 eV on HSE06's scale below. No charge past ±4 was tried, nor past ±2 in a cell that differs from the clean one only by an O atom or an added H. r²SCAN relaxed the likeliest forms, and some that were built by rule, with the charge +4, +3, +2, +1, 0, −1 or −2. In each charge that it held, it also relaxed any new form among the lowest two that another learned potential found from those forms and 32 or more distortions. That search had two rounds, whose starts and forms are counted together, repeats included. The second had more and other distortions, and handed up to twice as many forms to r²SCAN. HSE06 relaxed the lowest of them and further starts, with the charge +4, +3, +2, +1, 0, −1 or −2. Each charge's lowest state was then solved again, in every functional, with a free spin and a search for lower electronic states. A charge counts only if it stays at the defect. Its periodic images are removed by this study's own solution of Komsa and Pasquarello's model, with a Gaussian charge and a fitted dipole between layers of calculated permittivity, lined up at the far atoms. As a check, HSE06 relaxed each state again in a cell of twice the area, without that search. A layer's band edges are calculated apart, in the same functional on a k-mesh, and lined up by the potential at its inner atoms. They are the bulk material's, and lack a thin layer's confinement, though a monolayer's are those of the lone sheet. A crystal's have r²SCAN's shift from spin–orbit coupling, which nothing else has, and a glass's lie in the tails of its bands. No energy has vibrations or temperature.", "known_errors": "Against 10 measured levels of dangling bonds at Si and SiC under SiO₂, HSE06 was 0.58 eV off on average (28% of the gap). That failed our check, as it did no better between like cases than predicting no change. On Si its +1/0 levels were on average 0.31 eV too low (28%), and its 0/−1 levels 0.13 eV too high (12%). On SiC those of a C adatom over a second-layer C, which may not be the measured centre, were 2.01 eV too high (62%). Against 46 measured levels of main-group defects in bulk crystals, placed in the middle of such stacks' channels, HSE06 gave a value for 43, and was 0.13 eV off on average (7% of the gap). That missed our marks, but beat predicting no change between like cases. Against 24 measured levels of transition metals placed likewise, HSE06 was 0.18 eV off on average (13% of the gap). That passed our check. Against 9 measured levels in insulators, which are less surely assigned, HSE06 gave a value for 7, and was 0.54 eV off on average (8% of the insulator's calculated gap), mostly too low. That missed our marks, but beat predicting no change between like cases. Against 36 measured valence offsets at insulators, HSE06 was 0.73 eV off on average (36% of their size), mostly too low. That missed our marks, but beat predicting no change between like cases. HSE06's isotropic hyperfine couplings were a median of 22% from 9 measured ones. That missed our marks, but beat predicting no change between like cases. A 4×4 k-mesh moved r²SCAN's formation energies of seven defects by up to 0.03 eV (about 1%) in a stack on Si that is 12 Å wide, and a Si vacancy's by 0.18 eV (about 5%) in one of 11 Å. The search for forms had one round unless the method says two, and it can miss a lower one, above all in a glass. After one round, a harder search put some charge over 0.1 eV lower in r²SCAN in 18 of 70 random defects, by 0.55 eV on average (19% of those formation energies) and up to 1.3. After two, a third round did so in 8 of 50 others, by 0.47 eV on average (23% of those formation energies) and up to 1.0. A state with fewer than two unpaired electrons had our DFT code's light search for lower electronic states, and its standard one lowered none of 180 such states. In 139 defects, VASP's r²SCAN levels on the same structures differed by 0.02 eV on average (0.8% of the first layer's HSE06 gap).", "notes": ["In HSE06 these atoms have left their sites in the clean stack, by up to 2.0 Å: in charge +4 and +3, In228. The energies and levels of such a charge include that rearrangement.", "In charge +3 the atoms ended in different forms in HSE06 and r²SCAN, so part of their difference is one of structure.", "In charge +4 it lies 3.9 Å into the InAs from interface 2, the lower cation-terminated (001) face of InAs under HfO₂.", "At a level outside the gap of InAs, one of the two charges would in time give its carrier to those bands. It stays at the defect here, since this thin cell's gap is wider or its own atoms hold it."], "conventions": "Edges, levels and orbitals count from each functional's own valence edge of InAs, where that layer comes nearest to the defect. A formation energy has the Fermi level there, and exchanges atoms with tetragonal In and grey As. A solid element has its r²SCAN structure, with rVV10 for As, a dense k-mesh, and no spin unless it's Cr, Mn, Fe, Co or Ni. A hybrid's energy for a metal is a doubtful zero, as the program often warned there of an unstable state, and its search lowered Co and Ni by 0.1 to 0.3 eV an atom. Atoms keep their numbers in the clean stack. The near atoms' places count from the defect's centre, with z across the layers. Each is at its periodic image nearest that, so a bond may cross the cell's edge. An IAO charge is an atom's charge in our DFT code's intrinsic atomic orbitals. A distortion includes any shift of whole layers against each other, which so small a cell can exaggerate.", "the_site_in_the_clean_stack_in_HSE06": {"atoms": [{"atom": "As30", "bonds_angstrom": ["In 2.641", "In 2.643", "In 2.645", "In 2.661"], "bond_angles_degrees": [106.2, 108.9, 109.4, 109.9, 110.0, 112.4], "iao_charge": -0.26}]}, "band_edges_eV": {"HSE06": {"InAs": {"valence": 0.0, "conduction": 0.25}, "amorphous HfO₂": {"valence": -2.1, "conduction": 3.46}}, "HISS": {"InAs": {"valence": 0.0, "conduction": 0.55}, "amorphous HfO₂": {"valence": -2.57, "conduction": 3.79}}, "TASK": {"InAs": {"valence": 0.0, "conduction": 0.57}, "amorphous HfO₂": {"valence": -1.66, "conduction": 3.66}}, "r²SCAN": {"InAs": {"valence": 0.0, "conduction": -0.02}, "amorphous HfO₂": {"valence": -1.59, "conduction": 2.85}}}, "lowest held charges as the Fermi level rises through the gap of InAs": {"HSE06": ["+1", "0"], "HISS": ["+4", "+1", "0", "−1"], "TASK": ["+1", "0", "−1"], "r²SCAN": ["+1"]}, "charge_transition_levels": [{"charges": "+4/+3", "eV": {"HSE06": 0.08, "HISS": 0.17, "TASK": -0.08, "r²SCAN": -0.17}, "against InAs": {"in the gap": ["HSE06", "HISS"], "under the valence edge": ["TASK", "r²SCAN"]}, "in_HSE06": {"both_charges_can_be_the_lowest": false, "mass_weighted_distortion_angstrom_root_u": 7.6, "note": "The two charges differ in their bonds, so the distortion and any relaxation energy include that rebonding, which may have a barrier.", "from the edges of InAs, eV": {"over_valence": 0.08, "under_conduction": 0.16}, "from the edges of amorphous HfO₂, eV": {"over_valence": 2.18, "under_conduction": 3.37}, "at the fixed atoms of charge +4": {"vertical_level_eV": 0.55, "relaxation_energy_eV": 0.47}, "at the fixed atoms of charge +3": {"vertical_level_eV": -0.39, "relaxation_energy_eV": 0.47}, "eV in a cell of twice the area": 0.14}}, {"charges": "+4/+1", "eV": {"HSE06": -0.06, "HISS": 0.03, "TASK": -0.25, "r²SCAN": -0.31}, "against InAs": {"under the valence edge": ["HSE06", "TASK", "r²SCAN"], "in the gap": ["HISS"]}, "in_HSE06": {"both_charges_can_be_the_lowest": true, "mass_weighted_distortion_angstrom_root_u": 25.7, "note": "The two charges differ in their bonds, so the distortion and any relaxation energy include that rebonding, which may have a barrier.", "from the edges of InAs, eV": {"over_valence": -0.06, "under_conduction": 0.3}, "from the edges of amorphous HfO₂, eV": {"over_valence": 2.04, "under_conduction": 3.51}, "eV in a cell of twice the area": -0.02}}, {"charges": "+3/+2", "eV": {"HSE06": -0.18, "HISS": -0.06, "TASK": -0.44, "r²SCAN": -0.48}, "against InAs": {"under the valence edge": ["HSE06", "HISS", "TASK", "r²SCAN"]}, "in_HSE06": {"both_charges_can_be_the_lowest": false, "mass_weighted_distortion_angstrom_root_u": 23.3, "note": "The two charges differ in their bonds, so the distortion and any relaxation energy include that rebonding, which may have a barrier.", "from the edges of InAs, eV": {"over_valence": -0.18, "under_conduction": 0.43}, "from the edges of amorphous HfO₂, eV": {"over_valence": 1.92, "under_conduction": 3.63}, "at the fixed atoms of charge +3": {"vertical_level_eV": 0.38, "relaxation_energy_eV": 0.56}, "at the fixed atoms of charge +2": {"vertical_level_eV": -0.59, "relaxation_energy_eV": 0.41}, "eV in a cell of twice the area": -0.21}}, {"charges": "+2/+1", "eV": {"HSE06": -0.07, "HISS": -0.02, "TASK": -0.23, "r²SCAN": -0.27}, "against InAs": {"under the valence edge": ["HSE06", "HISS", "TASK", "r²SCAN"]}, "in_HSE06": {"both_charges_can_be_the_lowest": false, "from the edges of InAs, eV": {"over_valence": -0.07, "under_conduction": 0.32}, "from the edges of amorphous HfO₂, eV": {"over_valence": 2.03, "under_conduction": 3.53}, "at the fixed atoms of charge +2": {"vertical_level_eV": 0.32, "relaxation_energy_eV": 0.39}, "at the fixed atoms of charge +1": {"vertical_level_eV": -0.36, "relaxation_energy_eV": 0.28}, "eV in a cell of twice the area": 0.0}}, {"charges": "+1/0", "eV": {"HSE06": 0.17, "HISS": 0.27, "TASK": 0.12, "r²SCAN": 0.01}, "against InAs": {"in the gap": ["HSE06", "HISS", "TASK"], "over the conduction edge": ["r²SCAN"]}, "in_HSE06": {"both_charges_can_be_the_lowest": true, "from the edges of InAs, eV": {"over_valence": 0.17, "under_conduction": 0.08}, "from the edges of amorphous HfO₂, eV": {"over_valence": 2.27, "under_conduction": 3.28}, "at the fixed atoms of charge +1": {"vertical_level_eV": 0.46, "relaxation_energy_eV": 0.29}, "at the fixed atoms of charge 0": {"vertical_level_eV": -0.11, "relaxation_energy_eV": 0.28}, "eV in a cell of twice the area": 0.19}}, {"charges": "0/−1", "eV": {"HSE06": 0.47, "HISS": 0.55, "TASK": 0.4, "r²SCAN": 0.29}, "against InAs": {"over the conduction edge": ["HSE06", "r²SCAN"], "in the gap": ["HISS", "TASK"]}, "in_HSE06": {"both_charges_can_be_the_lowest": true, "note": "The two charges differ in their bonds, so the distortion and any relaxation energy include that rebonding, which may have a barrier.", "from the edges of InAs, eV": {"over_valence": 0.47, "under_conduction": -0.22}, "from the edges of amorphous HfO₂, eV": {"over_valence": 2.57, "under_conduction": 2.99}, "at the fixed atoms of charge 0": {"vertical_level_eV": 0.85, "relaxation_energy_eV": 0.38}, "at the fixed atoms of charge −1": {"vertical_level_eV": 0.21, "relaxation_energy_eV": 0.25}, "eV in a cell of twice the area": 0.45}}, {"charges": "−1/−2", "eV": {"HSE06": 0.78, "HISS": 0.92, "TASK": 0.75, "r²SCAN": 0.62}, "against InAs": {"over the conduction edge": ["HSE06", "HISS", "TASK", "r²SCAN"]}, "in_HSE06": {"both_charges_can_be_the_lowest": true, "from the edges of InAs, eV": {"over_valence": 0.78, "under_conduction": -0.54}, "from the edges of amorphous HfO₂, eV": {"over_valence": 2.88, "under_conduction": 2.67}, "at the fixed atoms of charge −1": {"vertical_level_eV": 1.05, "relaxation_energy_eV": 0.27}, "at the fixed atoms of charge −2": {"vertical_level_eV": 0.55, "relaxation_energy_eV": 0.24}, "eV in a cell of twice the area": 0.7}}], "U = E(q+1) + E(q−1) − 2E(q), in eV, by q": {"+3": {"HSE06": -0.26, "HISS": -0.23, "TASK": -0.36, "r²SCAN": -0.3}, "+2": {"HSE06": 0.11, "HISS": 0.05, "TASK": 0.21, "r²SCAN": 0.21}, "+1": {"HSE06": 0.24, "HISS": 0.29, "TASK": 0.35, "r²SCAN": 0.28}, "0": {"HSE06": 0.3, "HISS": 0.28, "TASK": 0.28, "r²SCAN": 0.28}, "−1": {"HSE06": 0.32, "HISS": 0.37, "TASK": 0.35, "r²SCAN": 0.33}}, "charge_states": [{"charge": "+4", "formation_energy_eV": {"HSE06": 2.51, "HISS": 2.3, "r²SCAN": 3.24}, "in_HSE06": {"net_spin_moment_mu_B": 0, "atoms": [{"atom": "In228", "bonds_angstrom": {"As13": 2.826, "In19": 2.964, "As31": 3.013, "In40": 3.161}, "bond_angles_degrees": [50.4, 93.3, 108.7, 125.6, 125.6, 126.0], "iao_charge": 0.17}, {"atom": "In5", "bonds_angstrom": {"O104": 2.02, "O109": 2.096, "O184": 2.244, "As10": 2.656}, "bond_angles_degrees": [76.1, 78.8, 100.5, 108.1, 134.7, 148.3], "iao_charge": 0.97, "iao_charge_in_the_clean_stack": 0.83}, {"atom": "As13", "bonds_angstrom": {"In22": 2.627, "In23": 2.667, "In8": 2.753, "In228": 2.826}, "bond_angles_degrees": [74.2, 79.4, 80.8, 103.0, 113.1, 130.2], "iao_charge": -0.27, "iao_charge_in_the_clean_stack": -0.31}], "new_bonds_angstrom": {"In5–O184": 2.24, "As13–In228": 2.83, "In19–In228": 2.96, "As31–In228": 3.01, "In40–In228": 3.16}, "broken_bonds_angstrom": {"In5–As13": 3.44}, "largest_move_of_a_host_atom_angstrom": {"within 5 Å": 0.76, "beyond": 0.72}, "localised_orbitals": [{"eV": 0.5, "spin": "both", "filling": 0.0, "share_on_the_near_atoms": 0.61, "largest_shares": {"In19": 0.13, "In228": 0.12, "In40": 0.09, "As16": 0.07}}], "included_correction_for_periodic_images_eV": 0.72, "near_atoms_angstrom": {"In228": [-1.22, 1.21, -1.09], "In19": [1.66, 1.68, -1.62], "In33": [1.82, -1.75, 1.96], "In40": [-1.8, 1.81, 1.96], "In22": [-2.12, -1.86, -1.86], "As9": [2.89, -0.08, -3.08], "As25": [3.06, -2.98, 0.03], "As27": [2.99, 3.06, 0.16], "As14": [-0.15, -3.15, -2.93], "As13": [-3.12, 0.3, -2.97], "As29": [-3.15, -3.0, 0.22], "As46": [-0.04, -3.03, 3.22], "As41": [2.99, 0.13, 3.29], "As31": [-3.14, 3.18, 0.15], "As16": [0.07, 3.32, -3.01], "As48": [0.01, 3.13, 3.23], "As45": [-3.18, 0.03, 3.21], "In23": [-4.74, 1.66, -1.35], "In8": [-1.88, 2.29, -4.42], "O109": [-3.07, -1.56, -6.0], "In5": [-4.82, -1.95, -4.92], "As10": [-5.96, -3.03, -2.78], "O104": [5.5, -1.24, -4.97], "O184": [-4.73, -3.75, -6.27]}}, "change of HSE06's formation energy in a cell of twice the area, eV": 0.01, "higher_forms_without_the_electronic_search": {"HSE06": [{"eV_higher": 0.2, "net_spin_moment_mu_B": 0, "new_bonds_angstrom": {"In19–In228": 3.25, "As27–In228": 2.92, "In33–In228": 3.13, "In40–In228": 3.14, "As41–In228": 3.0, "As48–In228": 3.01, "In88–O95": 2.37}}], "r²SCAN": [{"eV_higher": 0.11, "net_spin_moment_mu_B": 0, "new_bonds_angstrom": {"In5–O184": 2.45, "In19–In228": 3.23, "As27–In228": 2.91, "In33–In228": 3.09, "In40–In228": 3.1, "As41–In228": 3.02}}, {"eV_higher": 0.15, "net_spin_moment_mu_B": 0, "new_bonds_angstrom": {"In5–O184": 2.44, "As14–In228": 3.0, "In19–In228": 3.17, "As25–In228": 3.03, "In33–In228": 3.13}}]}}, {"charge": "+3", "formation_energy_eV": {"HSE06": 2.6, "HISS": 2.46, "r²SCAN": 3.06}, "in_HSE06": {"net_spin_moment_mu_B": 1, "atoms": [{"atom": "In228", "bonds_angstrom": {"As13": 2.775, "In19": 2.839, "In40": 2.876, "In22": 3.238}, "bond_angles_degrees": [50.9, 114.8, 114.9, 116.7, 118.5, 125.8], "iao_charge": 0.15}, {"atom": "In5", "bonds_angstrom": {"O104": 2.016, "O109": 2.1, "O184": 2.228, "As10": 2.646}, "bond_angles_degrees": [77.1, 79.2, 102.4, 107.7, 132.6, 149.0], "iao_charge": 0.97, "iao_charge_in_the_clean_stack": 0.83}, {"atom": "As13", "bonds_angstrom": {"In22": 2.617, "In23": 2.664, "In228": 2.775, "In8": 2.776}, "bond_angles_degrees": [73.7, 85.8, 91.8, 103.7, 114.6, 137.3], "iao_charge": -0.28, "iao_charge_in_the_clean_stack": -0.31}], "new_bonds_angstrom": {"In5–O184": 2.23, "As13–In228": 2.78, "In19–In228": 2.84, "In22–In228": 3.24, "In40–In228": 2.88}, "broken_bonds_angstrom": {"In5–As13": 3.7}, "largest_move_of_a_host_atom_angstrom": {"within 5 Å": 0.87, "beyond": 0.74}, "hirshfeld_spins": {"In228": 0.21, "In19": 0.14, "In40": 0.13, "As16": 0.11}, "hyperfine_couplings_MHz": [{"atom": "In19", "isotope": "In-115", "isotropic": 481.2, "principal_values": [408.3, 417.0, 618.5]}, {"atom": "In228", "isotope": "In-115", "isotropic": -349.5, "principal_values": [-470.3, -452.8, -125.4]}, {"atom": "In40", "isotope": "In-115", "isotropic": 262.5, "principal_values": [204.6, 208.6, 374.4]}, {"atom": "As31", "isotope": "As-75", "isotropic": 58.8, "principal_values": [38.4, 40.6, 97.4]}], "localised_orbitals": [{"eV": -0.32, "spin": "up", "filling": 1.0, "share_on_the_near_atoms": 0.71, "largest_shares": {"In228": 0.19, "In19": 0.11, "In40": 0.1, "As16": 0.1}}, {"eV": 0.34, "spin": "down", "filling": 0.0, "share_on_the_near_atoms": 0.73, "largest_shares": {"In228": 0.19, "In19": 0.13, "In40": 0.11, "As16": 0.09}}], "included_correction_for_periodic_images_eV": 0.39, "near_atoms_angstrom": {"In228": [-1.07, 0.87, -0.79], "In19": [1.52, 1.65, -1.64], "In40": [-1.75, 1.65, 1.9], "In33": [1.81, -1.73, 1.94], "In22": [-2.18, -1.97, -1.9], "As13": [-2.88, 0.38, -2.83], "As27": [2.97, 3.02, 0.1], "As9": [2.91, -0.06, -3.08], "As25": [3.06, -2.96, 0.03], "As14": [-0.14, -3.16, -2.94], "As29": [-3.17, -3.04, 0.24], "As46": [-0.05, -3.02, 3.21], "As41": [3.0, 0.14, 3.27], "As31": [-3.06, 3.21, 0.17], "As48": [-0.03, 3.1, 3.2], "As45": [-3.23, 0.03, 3.26], "As16": [0.2, 3.45, -3.11], "In23": [-4.64, 1.69, -1.33], "In8": [-1.75, 2.36, -4.42], "O109": [-3.07, -1.55, -5.99], "In5": [-4.82, -1.99, -4.91], "As10": [-5.94, -3.02, -2.75], "O104": [5.53, -1.25, -4.98], "O184": [-4.73, -3.74, -6.28]}}, "change of HSE06's formation energy in a cell of twice the area, eV": 0.07, "higher_forms_without_the_electronic_search": {"HSE06": [{"eV_higher": 0.16, "net_spin_moment_mu_B": 1, "new_bonds_angstrom": {"In22–In228": 2.91, "In33–In228": 2.99, "In40–In228": 3.17}}], "r²SCAN": [{"eV_higher": 0.08, "net_spin_moment_mu_B": 1, "new_bonds_angstrom": {"In19–In228": 2.87, "In33–In228": 2.94, "In40–In228": 3.0}}]}}, {"charge": "+2", "formation_energy_eV": {"HSE06": 2.42, "HISS": 2.4, "r²SCAN": 2.59}, "in_HSE06": {"net_spin_moment_mu_B": 0, "atoms": [{"atom": "In228", "bonds_angstrom": {"In22": 2.756, "In33": 2.829}, "bond_angles_degrees": [132.9], "iao_charge": 0.16}], "new_bonds_angstrom": {"In22–In228": 2.76, "In33–In228": 2.83}, "largest_move_of_a_host_atom_angstrom": {"within 5 Å": 0.49, "beyond": 0.22}, "localised_orbitals": [{"eV": 0.29, "spin": "both", "filling": 0.0, "share_on_the_near_atoms": 0.69, "largest_shares": {"In228": 0.26, "In19": 0.15, "As16": 0.05, "In33": 0.05}}, {"eV": 0.52, "spin": "both", "filling": 0.0, "share_on_the_near_atoms": 0.75, "largest_shares": {"In228": 0.27, "In40": 0.17, "As45": 0.05, "As31": 0.05}}], "included_correction_for_periodic_images_eV": 0.2, "near_atoms_angstrom": {"In228": [-0.08, -0.28, 0.04], "In22": [-1.87, -1.35, -1.76], "In33": [1.72, -1.44, 1.89], "In19": [1.63, 1.85, -1.8], "In40": [-1.77, 1.84, 1.97], "As9": [2.85, -0.11, -3.02], "As25": [3.01, -2.94, 0.1], "As29": [-3.06, -2.92, 0.09], "As27": [2.97, 3.04, 0.14], "As14": [-0.23, -3.1, -2.92], "As31": [-3.04, 3.1, 0.08], "As46": [0.02, -3.01, 3.18], "As45": [-3.14, 0.03, 3.2], "As48": [0.04, 3.16, 3.24], "As41": [3.1, 0.15, 3.38], "As16": [0.03, 3.35, -3.18], "As13": [-3.38, 0.25, -3.18]}}, "change of HSE06's formation energy in a cell of twice the area, eV": 0.04, "higher_forms_without_the_electronic_search": {"HSE06": [{"eV_higher": 0.18, "net_spin_moment_mu_B": 0, "new_bonds_angstrom": {"In19–In228": 2.75, "In33–In228": 2.81, "In40–In228": 3.17}}], "r²SCAN": [{"eV_higher": 0.18, "net_spin_moment_mu_B": 0, "new_bonds_angstrom": {"In19–In228": 2.76, "In33–In228": 2.84, "In40–In228": 3.03}}]}}, {"charge": "+1", "formation_energy_eV": {"HSE06": 2.34, "HISS": 2.39, "r²SCAN": 2.32}, "in_HSE06": {"net_spin_moment_mu_B": 1, "atoms": [{"atom": "In228", "bonds_angstrom": {"In22": 2.744, "In33": 2.807, "In19": 2.88}, "bond_angles_degrees": [106.6, 113.6, 124.0], "iao_charge": 0.0}], "new_bonds_angstrom": {"In19–In228": 2.88, "In22–In228": 2.74, "In33–In228": 2.81}, "largest_move_of_a_host_atom_angstrom": {"within 5 Å": 0.42, "beyond": 0.14}, "hirshfeld_spins": {"In228": 0.26, "In19": 0.19, "As9": 0.08, "As16": 0.07}, "hyperfine_couplings_MHz": [{"atom": "In19", "isotope": "In-115", "isotropic": 359.9, "principal_values": [262.9, 266.7, 550.0]}, {"atom": "In228", "isotope": "In-115", "isotropic": -156.2, "principal_values": [-299.5, -277.4, 108.2]}, {"atom": "In33", "isotope": "In-115", "isotropic": 79.7, "principal_values": [54.9, 57.4, 126.9]}, {"atom": "As9", "isotope": "As-75", "isotropic": 44.2, "principal_values": [14.5, 16.8, 101.2]}], "localised_orbitals": [{"eV": 0.42, "spin": "down", "filling": 0.0, "share_on_the_near_atoms": 0.72, "largest_shares": {"In228": 0.22, "In19": 0.17, "As9": 0.06, "As16": 0.06}}, {"eV": 0.63, "spin": "up", "filling": 0.0, "share_on_the_near_atoms": 0.76, "largest_shares": {"In228": 0.25, "In40": 0.19, "As31": 0.07, "As25": 0.05}}, {"eV": 0.7, "spin": "down", "filling": 0.0, "share_on_the_near_atoms": 0.76, "largest_shares": {"In228": 0.24, "In40": 0.19, "As31": 0.06, "As25": 0.05}}], "included_correction_for_periodic_images_eV": 0.05, "near_atoms_angstrom": {"In228": [0.0, -0.1, -0.02], "In22": [-1.81, -1.35, -1.65], "In19": [1.46, 1.75, -1.67], "In33": [1.6, -1.44, 1.86], "In40": [-1.76, 1.82, 1.95], "As9": [2.87, -0.06, -3.02], "As25": [3.0, -2.93, 0.12], "As14": [-0.21, -3.09, -2.92], "As27": [2.98, 3.04, 0.11], "As29": [-3.08, -2.95, 0.1], "As31": [-3.02, 3.1, 0.07], "As46": [0.01, -3.04, 3.21], "As45": [-3.15, 0.02, 3.2], "As48": [0.04, 3.15, 3.23], "As41": [3.07, 0.12, 3.35], "As13": [-3.31, 0.25, -3.14], "As16": [0.07, 3.37, -3.2]}}, "change of HSE06's formation energy in a cell of twice the area, eV": 0.11}, {"charge": "0", "formation_energy_eV": {"HSE06": 2.51, "HISS": 2.66, "r²SCAN": 2.33}, "in_HSE06": {"net_spin_moment_mu_B": 0, "atoms": [{"atom": "In228", "bonds_angstrom": {"In19": 2.703, "In22": 2.719, "In33": 2.772, "In40": 3.15}, "bond_angles_degrees": [100.1, 105.3, 107.1, 107.6, 117.1, 118.1], "iao_charge": -0.14}], "new_bonds_angstrom": {"In19–In228": 2.7, "In22–In228": 2.72, "In33–In228": 2.77, "In40–In228": 3.15}, "largest_move_of_a_host_atom_angstrom": {"within 5 Å": 0.39, "beyond": 0.11}, "localised_orbitals": [{"eV": -0.05, "spin": "both", "filling": 1.0, "share_on_the_near_atoms": 0.71, "largest_shares": {"In228": 0.2, "In19": 0.15, "As16": 0.06, "As9": 0.06}}, {"eV": 0.81, "spin": "both", "filling": 0.0, "share_on_the_near_atoms": 0.76, "largest_shares": {"In228": 0.23, "In40": 0.19, "As31": 0.07, "As25": 0.06}}], "included_correction_for_periodic_images_eV": -0.01, "near_atoms_angstrom": {"In228": [0.0, 0.0, 0.0], "In19": [1.32, 1.74, -1.59], "In22": [-1.74, -1.38, -1.56], "In33": [1.47, -1.46, 1.85], "In40": [-1.72, 1.79, 1.94], "As9": [2.88, -0.01, -2.98], "As25": [2.98, -2.93, 0.14], "As14": [-0.18, -3.08, -2.93], "As27": [3.0, 3.03, 0.08], "As29": [-3.08, -2.99, 0.12], "As31": [-3.0, 3.09, 0.07], "As45": [-3.14, 0.02, 3.2], "As13": [-3.24, 0.22, -3.11], "As46": [-0.01, -3.1, 3.25], "As41": [3.04, 0.07, 3.31], "As48": [0.06, 3.15, 3.23], "As16": [0.11, 3.39, -3.24]}}, "change of HSE06's formation energy in a cell of twice the area, eV": 0.13}, {"charge": "−1", "formation_energy_eV": {"HSE06": 2.98, "HISS": 3.21, "r²SCAN": 2.62}, "in_HSE06": {"net_spin_moment_mu_B": 1, "atoms": [{"atom": "In228", "bonds_angstrom": {"In19": 2.696, "In22": 2.708, "In33": 2.749, "In40": 2.809}, "bond_angles_degrees": [102.8, 105.9, 109.1, 109.3, 114.8, 114.8], "iao_charge": -0.27}, {"atom": "In1", "bonds_angstrom": {"O105": 2.152, "O103": 2.182, "As14": 2.594, "As9": 2.693}, "bond_angles_degrees": [72.8, 92.5, 111.2, 111.5, 124.9, 135.5], "iao_charge": 0.72, "iao_charge_in_the_clean_stack": 0.76}, {"atom": "O193", "bonds_angstrom": {"Hf146": 2.001, "Hf115": 2.033}, "bond_angles_degrees": [109.4], "iao_charge": -0.79, "iao_charge_in_the_clean_stack": -0.81}], "new_bonds_angstrom": {"In19–In228": 2.7, "In22–In228": 2.71, "In33–In228": 2.75, "In40–In228": 2.81}, "broken_bonds_angstrom": {"In1–O193": 2.91}, "largest_move_of_a_host_atom_angstrom": {"within 5 Å": 0.18, "beyond": 0.4}, "hirshfeld_spins": {"In228": 0.24, "In40": 0.18, "In33": 0.09, "As31": 0.09}, "hyperfine_couplings_MHz": [{"atom": "In40", "isotope": "In-115", "isotropic": 650.3, "principal_values": [558.2, 562.9, 829.7]}, {"atom": "In33", "isotope": "In-115", "isotropic": 374.1, "principal_values": [329.9, 335.7, 456.8]}, {"atom": "In228", "isotope": "In-115", "isotropic": -114.5, "principal_values": [-240.6, -235.7, 132.9]}, {"atom": "As31", "isotope": "As-75", "isotropic": 55.8, "principal_values": [21.9, 24.1, 121.4]}], "localised_orbitals": [{"eV": 0.07, "spin": "down", "filling": 1.0, "share_on_the_near_atoms": 0.71, "largest_shares": {"In228": 0.19, "In22": 0.14, "In33": 0.07, "As13": 0.06}}, {"eV": 0.13, "spin": "up", "filling": 1.0, "share_on_the_near_atoms": 0.71, "largest_shares": {"In228": 0.2, "In19": 0.15, "In22": 0.07, "As16": 0.05}}, {"eV": 0.19, "spin": "down", "filling": 1.0, "share_on_the_near_atoms": 0.71, "largest_shares": {"In228": 0.2, "In19": 0.17, "As16": 0.06, "As9": 0.05}}, {"eV": 0.27, "spin": "up", "filling": 1.0, "share_on_the_near_atoms": 0.72, "largest_shares": {"In228": 0.19, "In40": 0.13, "As31": 0.08, "In33": 0.08}}, {"eV": 0.98, "spin": "down", "filling": 0.0, "share_on_the_near_atoms": 0.76, "largest_shares": {"In228": 0.21, "In40": 0.17, "In33": 0.09, "As31": 0.08}}], "included_correction_for_periodic_images_eV": 0.03, "near_atoms_angstrom": {"In228": [-0.04, 0.05, 0.11], "In19": [1.33, 1.63, -1.59], "In22": [-1.66, -1.35, -1.54], "In33": [1.53, -1.49, 1.77], "In40": [-1.61, 1.65, 1.8], "As9": [3.0, -0.01, -2.96], "As27": [2.99, 2.99, 0.09], "As29": [-3.03, -2.97, 0.13], "As14": [-0.11, -3.08, -2.94], "As25": [3.04, -2.98, 0.13], "As31": [-3.01, 3.13, 0.11], "As13": [-3.21, 0.22, -3.09], "As46": [0.01, -3.08, 3.24], "As41": [3.03, 0.06, 3.31], "As48": [0.0, 3.14, 3.24], "As45": [-3.16, 0.07, 3.23], "As16": [0.13, 3.35, -3.22], "In1": [1.83, -2.03, -4.3], "O193": [-0.08, -0.75, -6.09], "O103": [2.74, -3.97, -4.69], "O105": [2.44, -2.05, -6.37], "Hf115": [-1.77, -0.27, -7.11], "Hf146": [1.52, -0.35, -7.23]}}, "change of HSE06's formation energy in a cell of twice the area, eV": 0.11}, {"charge": "−2", "formation_energy_eV": {"HSE06": 3.77, "HISS": 4.12, "r²SCAN": 3.23}, "in_HSE06": {"net_spin_moment_mu_B": 0, "atoms": [{"atom": "In228", "bonds_angstrom": {"In40": 2.668, "In33": 2.675, "In19": 2.689, "In22": 2.696}, "bond_angles_degrees": [99.2, 107.8, 109.6, 112.3, 113.1, 113.8], "iao_charge": -0.39}, {"atom": "In1", "bonds_angstrom": {"O105": 2.162, "O103": 2.175, "As14": 2.593, "As9": 2.678}, "bond_angles_degrees": [72.9, 93.4, 111.5, 112.1, 126.0, 133.7], "iao_charge": 0.7, "iao_charge_in_the_clean_stack": 0.76}, {"atom": "O193", "bonds_angstrom": {"Hf146": 1.996, "Hf115": 2.022}, "bond_angles_degrees": [110.2], "iao_charge": -0.79, "iao_charge_in_the_clean_stack": -0.81}], "new_bonds_angstrom": {"In19–In228": 2.69, "In22–In228": 2.7, "In33–In228": 2.68, "In40–In228": 2.67}, "broken_bonds_angstrom": {"In1–O193": 2.99}, "largest_move_of_a_host_atom_angstrom": {"within 5 Å": 0.18, "beyond": 0.47}, "localised_orbitals": [{"eV": 0.27, "spin": "both", "filling": 1.0, "share_on_the_near_atoms": 0.71, "largest_shares": {"In228": 0.18, "In22": 0.14, "In33": 0.07, "As13": 0.06}}, {"eV": 0.41, "spin": "both", "filling": 1.0, "share_on_the_near_atoms": 0.7, "largest_shares": {"In228": 0.19, "In19": 0.17, "In22": 0.07, "As16": 0.06}}, {"eV": 0.61, "spin": "both", "filling": 1.0, "share_on_the_near_atoms": 0.75, "largest_shares": {"In228": 0.19, "In40": 0.14, "In33": 0.09, "As31": 0.08}}], "included_correction_for_periodic_images_eV": 0.18, "near_atoms_angstrom": {"In228": [-0.03, 0.05, 0.2], "In22": [-1.6, -1.32, -1.52], "In19": [1.32, 1.56, -1.57], "In33": [1.58, -1.53, 1.63], "In40": [-1.61, 1.61, 1.68], "As27": [2.97, 2.97, 0.1], "As29": [-3.01, -2.95, 0.14], "As9": [3.04, -0.02, -2.96], "As14": [-0.09, -3.08, -2.94], "As25": [3.12, -3.05, 0.12], "As46": [0.05, -3.04, 3.21], "As31": [-3.06, 3.2, 0.14], "As13": [-3.2, 0.24, -3.07], "As41": [3.02, 0.04, 3.28], "As48": [-0.06, 3.13, 3.22], "As45": [-3.16, 0.12, 3.24], "As16": [0.13, 3.33, -3.19], "In1": [1.88, -2.05, -4.27], "O193": [-0.09, -0.74, -6.1], "O103": [2.78, -3.98, -4.69], "O105": [2.43, -2.06, -6.36], "Hf115": [-1.78, -0.27, -7.11], "Hf146": [1.51, -0.36, -7.22]}}, "change of HSE06's formation energy in a cell of twice the area, eV": 0.02}], "to_add_to_HSE06's_formation_energies_eV": {"with In from InAs that is in equilibrium with the element As": 0.72, "with As from InAs that is in equilibrium with the element In": -0.72}, "agreement_of_the_functionals": {"formation_energies_of_one_sign": "7 of 7"}, "run_times": ["r²SCAN relaxation in our DFT code (227 atoms): 196 s on 16 vCPUs (AMD EPYC).", "search of the defect's forms with the learned potential PET-MAD, 2 runs (227 atoms): 97 to 165 s each on 16 vCPUs (Intel Xeon).", "r²SCAN single point with a search for lower states in our DFT code (227 atoms): 218 s on 32 vCPUs (AMD EPYC).", "r²SCAN rough single points on the proposed forms in our DFT code, 2 runs (227 atoms): 163 to 632 s each on 16 vCPUs (Intel Xeon).", "r²SCAN relaxation in our DFT code, 39 runs (227 atoms): 16 to 48 s each on one H100.", "relaxations with a learned potential, and not DFT, 14 runs (227 atoms): 4 to 13 s each on one shared H100.", "r²SCAN single point with a search for lower states in our DFT code, 7 runs (227 atoms): 22 to 42 s each on one H100.", "HSE06 relaxation in our DFT code (227 atoms): 31 s on one H200.", "HSE06 single point with a search for lower states in our DFT code (227 atoms): 84 s on one H200.", "HSE06 relaxation in our DFT code, 17 runs (227 to 454 atoms): 28 to 422 s each on one H100.", "HSE06 single point with a search for lower states in our DFT code, 19 runs (227 atoms): 71 to 503 s each on one H100.", "HISS single point with a search for lower states in our DFT code, 7 runs (227 atoms): 88 to 124 s each on one H100.", "HISS single point with a search for lower states in our DFT code (227 atoms): 124 s on one H200.", "TASK single point with a search for lower states in our DFT code, 7 runs (227 atoms): 22 to 36 s each on one H100.", "TASK single point with a search for lower states in our DFT code (227 atoms): 225 s on 32 vCPUs (AMD EPYC).", "HSE06 relaxation in our DFT code (454 atoms): 1,822 s on 60 vCPUs (AMD EPYC)."]}